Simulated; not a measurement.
{"material": "P6/mmm HfB₂(10-11) on Ccce AuSn₄(010)", "family": "joints between two conductors", "design": {"substrate": "AuSn4", "film": "HfB2", "fit": 1}, "method": "One abrupt interface between two stoichiometric slabs in vacuum, at 0 K, with the film strained to the substrate. Indices are on the axes of each space group's standard setting. Each crystal was relaxed beforehand in r²SCAN+rVV10 in VASP. The learned potential PET-MAD ranked its faces and endings, and with D3 chose the arrangement, and but for magnetic metals and some other magnets set the film's thinning and inner displacements and each slab's far face, which DFT holds as they are. r²SCAN+rVV10 in our DFT code (PAW, 480 eV, dipole correction) relaxed up to 6 Å on each side of the interface, and the same atoms of each slab alone, for up to three pairs of endings. The values are those of the pair with the highest work of separation less the cost of its two cuts, which is the potential's less what the bare slabs gain in DFT.", "check_against_measurements": {"summary": "The works were compared with published values for 30 pairs. The 6 pairs of solid elements, whose values rest on estimated surface energies, were 0.27 J/m² off (root mean square), but the 24 of a metal on a carbide, nitride or boride, mostly measured as liquid drops and then raised by 28% (the median by which the solid metals' calculated surface energies exceed their liquids' measured surface tensions), were 1.3 J/m² too high on average, and their differences hardly beat predicting none (1.15 against 1.26 J/m²). The work functions of 41 faces, nearly all of elements, were 0.31 eV off, and 0.11 eV too low on average. Works between other compounds, and the distance, are unchecked. About a fifth of the library was added after this comparison: most of its magnets, ordered alloys and semimetals, every crystal of over 24 atoms, and those with Pr, Nd or a noble gas.", "properties": {"work of separation": {"bar": "missed, with an error in a change of 1.18 J/m², against a bar of 0.45 and 1.44 for predicting no change", "least_change_taken_as_resolved": "1.45 J/m²"}, "contact potential": {"bar": "missed, with an error in a change of 0.41 eV, against a bar of 0.30 and 0.82 for predicting no change", "least_change_taken_as_resolved": "0.45 eV"}}}, "warnings": ["Nothing tests how far the two crystals would react in time, or whether this interface could be grown. Other faces, endings or oxygen contents can give very different values."], "caution": "Some of these results are doubtful; see the notes after them.", "substrate": {"formula": "AuSn4", "space_group": "Ccce", "lattice_lengths_A": [6.533, 11.803, 6.516], "face": "(010)", "cells_in_the_ending": 1, "outer_planes_before_relaxing": "Au, Sn₄ at 1.5 Å (the cut goes through a plane of Au₂, and leaves it partly filled, with Au)", "on_the_relaxed_bare_face": "each element's outermost atom lies at a depth of 0.0 Å for Au and 0.4 Å for Sn", "bare_work_function_eV": 4.36}, "film": {"formula": "HfB2", "space_group": "P6/mmm", "lattice_lengths_A": [3.133, 3.133, 3.475], "face": "(10-11)", "cells_in_the_ending": 1, "outer_planes_before_relaxing": "B, Hf at 0.4 Å, B at 0.7 Å, B at 2.1 Å", "on_the_relaxed_bare_face": "each element's outermost atom lies at a depth of 0.0 Å for B and 0.3 Å for Hf", "note": "The lattice lengths are the unstrained crystal's, and the bare levels the strained film's.", "bare_work_function_eV": 4.41}, "fit": "3 cells of HfB₂(10-11) on 1 of AuSn₄(010), with [01-1-1] along [001], in 42.6 Å² and 74 atoms; the film is strained by +4.6% and −1.8% in the plane and +0.1% along its normal", "values": {"work_of_separation_J_per_m2": 1.88, "shortest_distance_across_A": 2.34, "contact_potential_eV": 0.05}, "standard_errors": {}, "definitions": {"work_of_separation_J_per_m2": "The energy to part the interface into two relaxed slabs, with the film still strained.", "shortest_distance_across_A": "The shortest distance between an atom of the substrate and one of the film.", "contact_potential_eV": "The film's work function less the substrate's, on the bare faces that join."}, "search": ["the learned potential PET-MAD, with D3's dispersion, relaxed 32 placings, and has a work of separation of 2.36 J/m² for this one", "AuSn₄ ends, before relaxing and in one cell of its face, in Au, Sn₄ at 1.5 Å (the cut goes through a plane of Au₂, and leaves it partly filled, with Au)", "HfB₂ ends, before relaxing and in one cell of its face, in B, Hf at 0.4 Å, B at 0.7 Å, B at 2.1 Å"], "other_endings": [], "bonding": "shortest distance across 2.34 Å (B–Sn, the film's atom first); contacts within 1.17 times their covalent radii and 0.7 Å of both atoms' shortest: B–Sn 7.0 per nm² at 2.34–2.52 Å, Hf–Sn 9.4 per nm² at 3.04–3.29 Å, Hf–Au 2.3 per nm² at 3.07 Å", "structure": {"cell_A": [[6.516, 0.0, 0.0], [0.0, 6.533, 0.0], [0.0, 0.0, 35.84]], "symbols": "Au Sn Sn Sn Sn Sn Sn Sn Sn Au Au Sn Sn Sn Sn Sn Sn Sn Sn Au B Hf B B Hf B B Hf B B Hf B B Hf B B Hf B B Hf B B Hf B B Hf B B Hf B B Hf B B Hf B B Hf B B Hf B B Hf B B Hf B B Hf B B Hf B", "substrate_atoms": 20, "positions_from_the_learned_potential_A": [[6.51, 6.52, 6.55], [4.7, 4.67, 7.0], [1.81, 1.85, 6.99], [4.66, 1.82, 6.94], [1.85, 4.7, 6.93], [5.44, 5.46, 9.8], [1.08, 1.08, 9.8], [4.33, 2.19, 9.83], [2.18, 4.35, 9.83], [0.0, 3.27, 11.35], [3.26, 0.0, 11.35], [5.45, 1.03, 12.9], [1.07, 5.45, 12.93], [4.35, 4.38, 12.9], [2.19, 2.2, 12.94], [4.8, 0.57, 15.74], [6.49, 3.15, 15.95], [3.71, 4.33, 15.93], [1.18, 6.02, 15.93], [2.43, 1.92, 15.71], [2.14, 0.53, 29.29], [4.6, 0.8, 29.04], [2.77, 5.51, 28.82], [1.92, 4.66, 27.29], [2.25, 0.63, 26.91], [4.76, 0.97, 26.61], [3.95, 0.16, 25.16], [2.11, 4.84, 24.81], [2.46, 0.85, 24.46], [1.64, 0.02, 23.03], [4.16, 0.37, 22.68], [2.33, 5.06, 22.33], [3.69, 2.07, 20.88], [1.85, 0.23, 20.57], [4.35, 0.57, 20.19], [3.54, 6.28, 18.74], [3.89, 2.24, 18.37], [2.04, 0.43, 18.15], [4.32, 4.88, 29.29], [0.25, 5.16, 29.04], [4.94, 3.33, 28.82], [4.09, 2.48, 27.29], [4.42, 4.99, 26.91], [0.42, 5.33, 26.61], [6.12, 4.51, 25.16], [4.28, 2.67, 24.81], [4.64, 5.2, 24.46], [3.81, 4.37, 23.03], [6.33, 4.73, 22.68], [4.5, 2.88, 22.33], [5.85, 6.43, 20.9], [4.02, 4.59, 20.57], [0.02, 4.93, 20.21], [5.72, 4.12, 18.79], [6.04, 0.08, 18.44], [4.23, 4.78, 18.19], [6.49, 2.7, 29.29], [2.42, 2.98, 29.04], [0.6, 1.15, 28.82], [6.26, 0.3, 27.29], [0.08, 2.81, 26.91], [2.59, 3.15, 26.61], [1.78, 2.33, 25.16], [6.45, 0.49, 24.81], [0.29, 3.02, 24.46], [5.98, 2.2, 23.03], [1.99, 2.55, 22.68], [0.15, 0.71, 22.33], [1.51, 4.24, 20.89], [6.19, 2.41, 20.56], [2.2, 2.74, 20.19], [1.37, 1.91, 18.76], [1.69, 4.41, 18.42], [6.4, 2.62, 18.21]], "relaxed_positions_A": [[6.51, 6.52, 6.55], [4.7, 4.67, 7.0], [1.81, 1.85, 6.99], [4.66, 1.82, 6.94], [1.85, 4.7, 6.93], [5.44, 5.46, 9.8], [1.08, 1.08, 9.8], [4.33, 2.19, 9.83], [2.18, 4.35, 9.83], [0.0, 3.27, 11.35], [3.26, 0.0, 11.35], [5.5, 0.98, 12.83], [1.1, 5.42, 12.96], [4.32, 4.36, 12.85], [2.19, 2.19, 12.88], [4.87, 0.65, 15.68], [6.59, 3.23, 15.94], [3.75, 4.38, 15.9], [1.24, 6.1, 15.92], [2.51, 1.97, 15.65], [2.13, 0.52, 29.31], [4.59, 0.79, 29.06], [2.76, 5.5, 28.85], [1.91, 4.65, 27.31], [2.24, 0.62, 26.93], [4.75, 0.96, 26.63], [3.94, 0.15, 25.18], [2.1, 4.84, 24.83], [2.45, 0.84, 24.48], [1.63, 0.01, 23.05], [4.15, 0.36, 22.7], [2.31, 5.04, 22.35], [3.68, 2.06, 20.89], [1.83, 0.21, 20.58], [4.34, 0.56, 20.2], [3.52, 6.27, 18.75], [3.87, 2.24, 18.38], [2.03, 0.42, 18.16], [4.31, 4.87, 29.31], [0.24, 5.15, 29.06], [4.93, 3.32, 28.85], [4.08, 2.47, 27.31], [4.41, 4.98, 26.93], [0.41, 5.32, 26.63], [6.11, 4.5, 25.18], [4.27, 2.66, 24.83], [4.63, 5.19, 24.48], [3.8, 4.36, 23.05], [6.32, 4.71, 22.7], [4.48, 2.87, 22.35], [5.84, 6.42, 20.9], [4.0, 4.57, 20.58], [0.0, 4.92, 20.21], [5.69, 4.1, 18.79], [6.03, 0.07, 18.44], [4.22, 4.77, 18.19], [6.48, 2.69, 29.31], [2.42, 2.97, 29.06], [0.59, 1.14, 28.85], [6.26, 0.29, 27.31], [0.07, 2.8, 26.93], [2.58, 3.14, 26.63], [1.77, 2.33, 25.18], [6.44, 0.48, 24.83], [0.28, 3.01, 24.48], [5.97, 2.19, 23.05], [1.98, 2.53, 22.7], [0.14, 0.69, 22.35], [1.5, 4.23, 20.89], [6.18, 2.4, 20.57], [2.18, 2.72, 20.2], [1.35, 1.9, 18.77], [1.69, 4.41, 18.41], [6.4, 2.62, 18.19]], "largest_force_eV_per_A": 0.043}, "notes_on_the_results": {"warnings": ["The joined cell has rearranged, moving an atom of Au in AuSn₄ by 2.2 Å, and another search could end elsewhere."]}, "run_times": ["structure search with the learned potential PET-MAD and D3 (74 atoms): 145 s on 16 vCPUs (AMD EPYC).", "r²SCAN+rVV10 relaxation of a slab in our DFT code, 3 runs (20 to 74 atoms): 37 to 254 s each on 16 vCPUs (AMD EPYC, Intel Xeon).", "r²SCAN+rVV10 single point of a slab in our DFT code, 3 runs (20 to 74 atoms): 27 to 133 s each on 16 vCPUs (AMD EPYC, Intel Xeon)."]}